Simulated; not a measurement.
{"formula": "Pt2SnSb3", "space_group": "Pm", "property": "Mössbauer parameters", "of": {"nucleus": "121Sb"}, "method": {"name": "r²SCAN", "program": "dft", "known_error": "In our tests its isomer shifts missed 16 measured ones by 0.5 mm/s on average, and its quadrupole couplings missed 83 measured ones of various elements, three of them Sb's, by 10% in the median."}, "notes": ["The parameters are for atoms at rest. Velocities are for the γ ray of 37.13 keV. The coupling is eQVzz, for the ground level's tabulated quadrupole moment Q of −543 mb (Stone, IAEA, INDC(NDS)-0833, 2021). A site's number counts its element's sites in the structure's order.", "The isomer shift is against InSb, from the density at the nucleus by a straight line that is fitted to the measured shifts of 16 sites. In our tests that line put InSb itself at +0.47 mm/s, and not at zero. How well it ranks similar crystals hasn't been tested.", "Spin–orbit coupling is left out, which can move the gradients at and beside Pt, Sn and Sb. In our tests it moved some heavy elements' by next to nothing, and Bi's in Bi₂Se₃ by over half."], "structure": {"cell": {"a": 5.368, "b": 4.005, "c": 6.607, "beta": 90.85}, "sites": [["Pt", "1a", 0, 0, 0], ["Pt", "1b", 0.4933, 0.5, 0.5031], ["Sn", "1a", 0.7845, 0, 0.3626], ["Sb", "1a", 0.2034, 0, 0.6337], ["Sb", "1b", 0.289, 0.5, 0.135], ["Sb", "1b", 0.7076, 0.5, 0.8682]], "relaxed_in": "r²SCAN", "starting_structure": "a calculated one, made by putting other elements into a structure from the Materials Project or the Crystallography Open Database and relaxing it with the learned potential PET-OMat"}, "values": {"sites": {"Sb1": {"isomer_shift_mm_per_s": -0.42, "quadrupole_coupling_mm_per_s": 4.04, "Vzz_1e21_V_per_m2": -9.21, "asymmetry": 0.49, "Vzz_axis": "at 37° to its shortest bond (to Pt)"}, "Sb2": {"isomer_shift_mm_per_s": -0.19, "quadrupole_coupling_mm_per_s": -4.01, "Vzz_1e21_V_per_m2": 9.14, "asymmetry": 0.15, "Vzz_axis": "towards a neighbouring Sb"}, "Sb3": {"isomer_shift_mm_per_s": -0.24, "quadrupole_coupling_mm_per_s": -3.72, "Vzz_1e21_V_per_m2": 8.48, "asymmetry": 0.22, "Vzz_axis": "towards a neighbouring Sb"}}, "mean_isomer_shift_mm_per_s": -0.28}, "ground_state": {"method": "r²SCAN", "program": "dft", "energy_above_hull_meV_per_atom": 0, "magnetic_order": "none"}, "notes_on_the_results": {"notes": ["By Löwdin's projections, Sb1's valence shell holds 1.70 s and 3.32 p electrons, of which the p orbital along the axis of Vzz holds 1.14 electrons, and the two across it 1.09 each on average; Sb2's valence shell holds 1.70 s and 3.26 p electrons, of which the p orbital along the axis of Vzz holds 1.00 electrons, and the two across it 1.13 each on average; Sb3's valence shell holds 1.70 s and 3.26 p electrons, of which the p orbital along the axis of Vzz holds 1.01 electrons, and the two across it 1.13 each on average. These counts move charge from anions to cations, so they compare only between sites with like neighbours, and to about 0.03 electron. In our tests an imbalance of under 0.2 electron followed the gradient poorly. In a few test crystals an s electron was worth about −19 mm/s of shift, and a p electron +1."]}, "run_times": {"this_property": ["r²SCAN single point with electric field gradients, 2 runs (6 atoms): 22 s (1,296 k-points) and 45 s (2,772 k-points) on 16 vCPUs (AMD EPYC).", "r²SCAN single point (6 atoms, 630 k-points): 58 s on 4 vCPUs (AMD EPYC).", "Together these used 22 vCPU-minutes."]}}